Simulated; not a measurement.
{"formula": "Y4ScAl5", "space_group": "P4/mmm", "property": "relaxed structure and formation energy", "method": {"name": "r²SCAN", "program": "dft", "known_error": "On alloys and other crystals with few anions or none in our tests, it missed measured formation enthalpies by 0.05 eV per atom and volumes by 1.5% on average. Its competing phases and elements may have used any of our builds. Put on one zero, their energies agreed within 0.13 meV per atom in nine of ten, but about one magnetic run in fifty ended in another state."}, "notes": ["A learned potential took the relaxation's first steps, and DFT finished it. No distortion of lower symmetry was looked for, except any that an order of spins or orbitals brings, so the crystal may be unstable against one.", "The hull is built from a list of measured and predicted phases of these elements, in the same method. Most of those were relaxed by a learned potential and then loosely by DFT, which in a few left the potential's cell as it was.", "In our tests the cohesive energies of 22 transition metals missed by 0.4 eV per atom on average, and a compound carries its elements' errors in proportion.", "The states at the Fermi level are averaged over about 0.1 eV.", "A label such as Y1 counts that element's sites, in the structure's order.", "The formation energy is relative to hcp Y (ferromagnetic in r²SCAN, unlike the real metal; the moments lower that metal by about 40 meV per Y atom), hcp Sc (ferromagnetic in r²SCAN, unlike the real metal; the moments lower that metal by about 40 meV per Sc atom) and fcc Al.", "Our list of phases has no other structure of this formula, so none was compared."], "structure": {"cell": {"a": 3.543, "c": 17.933}, "sites": [["Y", "2g", 0, 0, 0.1906], ["Y", "2g", 0, 0, 0.3966], ["Sc", "1a", 0, 0, 0], ["Al", "1d", 0.5, 0.5, 0.5], ["Al", "2h", 0.5, 0.5, 0.0853], ["Al", "2h", 0.5, 0.5, 0.2933]], "relaxed_in": "r²SCAN", "before_relaxation": {"source": "a calculated one from the Alexandria database", "space_group": "P4/mmm", "cell": {"a": 3.547, "c": 17.958}, "sites": [["Y", "2g", 0, 0, 0.1907], ["Y", "2g", 0, 0, 0.3966], ["Sc", "1a", 0, 0, 0], ["Al", "1d", 0.5, 0.5, 0.5], ["Al", "2h", 0.5, 0.5, 0.0856], ["Al", "2h", 0.5, 0.5, 0.2936]]}}, "values": {"formation_energy_eV_per_atom": -0.441, "energy_above_hull_meV_per_atom": 43, "cohesive_energy_eV_per_atom": 4.29, "band_gap_eV": 0.0, "states_at_fermi_level_per_eV_per_atom": 0.34, "unenhanced_sommerfeld_coefficient_mJ_per_K2_per_mol_of_atoms": 0.8, "density_g_per_cm3": 3.95, "volume_Å3_per_atom": 22.51, "magnetic_order": "none", "dimensions_of_bonding": 3, "is_polar": false, "nearest_neighbours_Å": {"Sc–Al": 2.93, "Y–Al": 3.11}, "neighbours": {"Y1": "8 Al (4 at 3.11 and 4 at 3.14 Å), 1 Sc at 3.42 Å and 5 Y (4 at 3.54 and 1 at 3.69 Å)", "Y2": "8 Al (4 at 3.11 and 4 at 3.12 Å) and 6 Y (4 at 3.54, 1 at 3.69 and 1 at 3.71 Å)", "Sc": "8 Al at 2.93 Å, 2 Y at 3.42 Å and 4 Sc at 3.54 Å", "Al1": "8 Y at 3.12 Å", "Al2": "4 Sc at 2.93 Å, 1 Al at 3.06 Å and 4 Y at 3.14 Å", "Al3": "8 Y at 3.11 Å"}, "lowest_mixture_of_other_formulas": [{"formula": "Y2ScAl3", "space_group": "P6_3/mmc", "share_of_atoms": 0.6, "formation_energy_eV_per_atom": -0.486, "structure_is_from": "our own calculations"}, {"formula": "YAl", "space_group": "Pbcm", "share_of_atoms": 0.4, "formation_energy_eV_per_atom": -0.479, "structure_is_by_analogy": true}], "energy_above_that_mixture_meV_per_atom": 43}, "notes_on_the_results": {"notes": ["The relaxed crystal is itself among the listed phases, one from Alexandria.", "No lower state came from starting with parallel spins."]}, "run_times": {"relaxation_and_ground_state": ["The learned potential PET-MAD, first guess at the structure, which DFT may not use (10 atoms): 13 s on 4 vCPUs (AMD EPYC).", "r²SCAN single point, 5 runs (10 atoms): from 7 s (144 k-points, light settings) to 14 s (144 k-points, spin-polarised, light settings) on 4 vCPUs (AMD EPYC), summing to 54 s.", "r²SCAN relaxation (10 atoms, 256 k-points, 4 steps): 10 s on 16 vCPUs (AMD EPYC).", "r²SCAN single point with band energies (10 atoms, 256 k-points, bands at 124 k-points): 7 s on 16 vCPUs (AMD EPYC).", "Together these used 9.0 vCPU-minutes."]}}